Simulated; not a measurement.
{"formula": "Cs2LiAlSb2", "space_group": "Ibam", "property": "refractive index and optical absorption", "method": {"name": "r²SCAN+rVV10 by independent particles, moved to HSE06's gap, without excitons, local fields, phonons or spin–orbit coupling", "program": "dft", "known_error": "In our tests on 54 crystals with direct gaps over 1.2 eV, it missed the refractive index measured below the gap by 3% on average, while Abbe numbers were about a quarter too high, and absorption near the edge was often only half the measured."}, "notes": ["If p, d or f levels of Sb form a band edge, spin–orbit coupling mixes them, which can brighten a weak or forbidden transition, though not one that parity forbids, and can shrink the spread between polarisations.", "The onsets share the error of HSE06's gap. In our tests on 150 semiconductors to which it gave 1 to 4 eV, HSE06 missed the measured gap by 0.3 eV on average, and was up to about 1 eV too narrow in ionic ones.", "The remaining notes are on the crystal's structure and ground state.", "The gap in r²SCAN+rVV10 is typically 20 to 30% too narrow, by our tests.", "With spin–orbit coupling a gap in r²SCAN+rVV10 is usually too narrow, so it needn't be nearer the real one than the gap without."], "caution": "Some of these results are doubtful; see the notes after them.", "values": {"refractive_index_at_long_wavelengths": 2.73, "electronic_permittivity": 7.45, "refractive_index_at_589_nm": 3.36, "refractive_index_at_589_nm_by_polarisation": {"along a": 3.43, "along b": 3.06, "along c": 3.58}, "birefringence_at_long_wavelengths": 0.217, "birefringence_at_589_nm": 0.517, "abbe_number": null, "onset_of_direct_absorption_at_1_per_μm_eV": 1.99, "onset_above_band_gap_eV": 0.38, "onset_of_direct_absorption_at_10_per_μm_eV": 2.51, "direct_absorption_at_589_nm_per_μm": 3.7, "efficiency_of_an_ideal_solar_cell_0.5_μm_thick_by_direct_absorption_percent": 19.6}, "structure": {"cell": {"a": 6.941, "b": 17.144, "c": 6.878}, "sites": [["Cs", "8j", 0.2301, 0.1743, 0], ["Li", "4a", 0, 0, 0.25], ["Al", "4b", 0.5, 0, 0.25], ["Sb", "8j", 0.2242, 0.4152, 0]], "relaxed_in": "r²SCAN+rVV10", "starting_structure": "a calculated one from the Open Quantum Materials Database"}, "ground_state": {"method": "r²SCAN+rVV10", "program": "dft", "energy_above_hull_meV_per_atom": 0, "magnetic_order": "none"}, "notes_on_the_results": {"notes": ["Every transition is moved up by 0.28 eV, which makes the least direct gap 1.68 eV, as in HSE06. The band gap in HSE06 is 1.61 eV, and without phonons nothing is absorbed between the two.", "The transition across r²SCAN+rVV10's least direct gap, at Γ, is forbidden or nearly so: its Kane energy 2|p|²/m is under 0.01 eV. The first transition at that point whose mean Kane energy is 1 eV or more lies 0.71 eV higher.", "Direct absorption that is under 1 per μm, but can still matter in a thick piece, begins at the least direct gap of 1.68 eV.", "Some polarisation reaches 1 per μm at 1.96 eV, and at 2.24 eV all of them do, a spread of 0.28 eV. By axis, it is first reached at 1.97 eV along a, 2.24 eV along b and 1.96 eV along c.", "Up to 9 eV, the mean ε₂, smoothed by 0.1 eV, has a peak of 14 at 4.4 eV.", "Light of 589 nm lies above the direct gap, so the index there is the real part of a complex one, which we haven't tested and which can change fast with the wavelength. The mean index rises by 0.4016 from 656 to 486 nm, for an Abbe number of 5.9, which doesn't count, since the crystal absorbs at or near those wavelengths.", "Sunlight (AM1.5G) offers 25.1 mA/cm² above the band gap of 1.61 eV, of which a film 500 nm thick on a mirror, with no reflection at its front, absorbs 16.4 by direct transitions. With only the radiative loss of a perfect absorber with that gap, a film's efficiency would be 19.6%.", "Spin–orbit coupling, which is left out, narrows the least direct gap by 0.20 eV, and may move the onsets by as much. The absorption at 589 nm could then be much stronger."]}, "run_times": {"this_property": ["HSE06 single point with band energies (12 atoms, 48 k-points, bands at 5 k-points): 37 s on 32 vCPUs (Intel Xeon).", "r²SCAN+rVV10 single point with independent-particle optics (12 atoms, 48 k-points, 125 bands, k·p interpolation between the k-points): 2.4 min on 4 vCPUs (Intel Xeon).", "r²SCAN+rVV10 single point with independent-particle optics (12 atoms, 48 k-points, 1 k-point for the optics, 21 empty bands): 67 s on 4 vCPUs (Intel Xeon).", "Together these used 34 vCPU-minutes."]}}